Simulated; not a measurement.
{"fragment": "AlH(CH3)", "formula": "AlCH4", "covered_by": "Al*, 24 in the cell, or 17.2 a nm²", "face": "Al₃Ta(110)", "about": "Part of a network of reactions for the thermal atomic layer deposition of Al3Ta on itself. The slab was cut from the crystal at rev-vdW-DF2's lattice (a = 3.846, c = 8.550 Å), and is 8.1 Å thick, with its lowest 57% of atoms held and Al outermost. In rev-vdW-DF2 it had the lowest surface energy of 23 endings of 9 low-index faces that aren't polar, each in its smallest cell, at chemical potentials midway between those of the film's equilibria with its two neighbouring solids. In rev-vdW-DF2's tests of this slab with Cl, CO and an adatom, a finer k-mesh than the energies' moved an energy of adsorption by up to 0.01 eV (0.7%), a wider cell (where the site was the same) by 0.01 eV (0.6%), and more held layers by 0.04 eV (2.3%), where the percentages are of those energies' mean size.", "method": "Plane-wave PAW DFT in our DFT code. rev-vdW-DF2 made the structures and vibrations, from starts that learned potentials proposed, and r²SCAN+rVV10, optB88-vdW and RPBE are single points on those structures. optB88-vdW is close kin to rev-vdW-DF2, so their agreement shows little. RPBE has no dispersion, so it binds large fragments too weakly, to the slab and to each other. A star marks what is adsorbed. Energies are electronic, with no zero-point energy unless they say so. PET-MAD ran with D3 dispersion. The slab is Al66Ta18, with its lowest 48 atoms held, in a cell of 1.40 nm² by 27.5 Å, with a dipole correction. Its k-mesh is 2×2 shifted for structures and 3×3 for energies, which are extrapolated from a Gaussian smearing of 0.2 eV. Each energy had a search for lower electronic states. rev-vdW-DF2's also tested for a magnet, and the other methods have spin only where it found one. In a bond or a structure the slab's atoms are marked (s) and the layer's (l), and z is from the slab's highest atom under the layer alone. Atoms count as bonded within 1.22 times the sum of their covalent radii plus 0.1 Å, and hollows of different stacking aren't told apart. Wavenumbers are with the slab held still, so by the reduced mass the stretch of a bond to one of its atoms is too low, by up to about half where that atom is much the lighter. The layer is held still too, so the stretch of a heavy atom's bond to one of its light atoms can be several times too low. The layer serves as the surface. Its atoms stay near their places in the lowest arrangement found in which all touch the slab, and none of the slab's moves by over about 1.8 Å. Each energy is taken against that layer alone. Whatever the equation names is added to the whole layer. Whether such a layer would form, or last at a process's temperature, isn't tested here.", "the_layer_alone_in_rev-vdW-DF2": {"copies_by_their_bonds": {"Al to 1 Al": 12, "Al to 5 Al": 6, "Al to 4 Al and 1 Ta": 6}, "contacts_of_bonding_length_between_copies": {"Al–Al": 72}}, "known_errors": ["Against 9 binding energies of H, O and small molecules on Ru, Rh and Ir, derived from measurements, the mean absolute error was 0.33 eV (29% of the mean size) in rev-vdW-DF2, 0.49 (43%) in r²SCAN+rVV10, 0.33 (29%) in optB88-vdW and 0.29 (25%) in RPBE. In rev-vdW-DF2, all of them were too strong. RPBE's error is mostly that of NH₃ and two alkanes, which it binds too weakly or not at all. In rev-vdW-DF2, 7 differences between them of over 0.2 eV (0.61 on average) were 25% off, and 100% had the right sign. So rev-vdW-DF2 missed our pass mark (0.2 eV and 25%, with differences under 50% off and 85% right in sign). Trends between faces are barely tested. No measured case had a halogen, a precursor or a large ligand, or was on Mo or a compound.", "In all 26 whole reactions that were checked against tabulated enthalpies (of metal halides, carbonyls and RuO₄), all four methods put the way from the gaseous precursor to the film too far uphill, by a mean 1.6 to 1.9 eV a molecule (47% to 57% of the mean size). Their spread doesn't show this error, and how it's shared among the steps is unknown.", "That check is of clean faces. Among spectators only two values were checked, water's binding among O on Ru and CO's barrier to burning among O on Rh (with 0.44 of a layer, against the measured 0.5), and the mean absolute error was 0.18 eV (20% of the mean size) in rev-vdW-DF2, 0.33 (37%) in r²SCAN+rVV10, 0.18 (21%) in optB88-vdW and 0.27 (30%) in RPBE. These are too few for a pass.", "A lower arrangement may exist. A fragment that is no step's reactant has seldom had such a start.", "Of 161 random states and tops on covered faces, a search twice as long from another seed found one lower by over 0.1 eV for 29 (18%), by 1.12 eV at most, and only a higher one for 25. It found one for 1 of the 2 that had none.", "In 14 random cases with no spin in the narrower cells, VASP's r²SCAN+rVV10 gave the saddles' heights over their two ends within 0.008 eV of this program's on average (1.0% of their mean size), and 0.04 eV at worst."], "search": "The learned potential PET-MAD relaxed 40 starts, and then 16 changes to the lowest. Another learned potential relaxed the lowest again, with more starts. DFT relaxed 5 of the proposed structures.", "reaction": "Al(solid) + CH4(g) → AlH(CH3)*", "its_energy_eV": {"covered": {"rev-vdW-DF2": 0.27, "r²SCAN+rVV10": 0.24, "optB88-vdW": 0.17, "RPBE": 0.56, "range": "0.39 eV, 126% of their mean size (0.10 eV without RPBE)", "signs": "agree"}, "clean": {"rev-vdW-DF2": 0.04, "r²SCAN+rVV10": 0.01, "optB88-vdW": -0.05, "RPBE": 0.38}}, "rise_from_the_clean_face_eV": {"rev-vdW-DF2": 0.23, "r²SCAN+rVV10": 0.23, "optB88-vdW": 0.22, "RPBE": 0.18, "range": "0.05 eV, 23% of their mean size (0.01 eV without RPBE)", "signs": "agree"}, "in_rev-vdW-DF2": {"bonded": "Al to 5 Al; H to 1 Al", "bonded_on_the_clean_face": "Al to 3 Al and 1 Ta; H to 1 Al", "bonds_to_the_slab_Å": {"Al1–Al(l)": [2.74, 2.79, 2.8, 2.92, 2.94], "H6–Al(l)": [1.81]}, "own_bonds_Å": {"Al1–C2": 1.97, "C2–H3": 1.1, "C2–H4": 1.1, "C2–H5": 1.1, "Al1–H6": 1.74}, "bader_charge_e": -0.3, "bader_charges_e": {"Al1": 1.24, "C2": -0.7, "H3": 0.01, "H4": 0.01, "H5": 0.0, "H6": -0.85}, "work_function_eV": {"the_layer_alone": 4.35, "with_it": 4.3}, "wavenumbers_cm-1": "64 83 104 119 177 183 471 606 628 637 1080 1157 1286 1391 1398 2930 3011 3018", "structure_Å": "Al1 0.00 0.00 4.22; C2 -0.80 -0.10 6.02; H3 -0.67 0.85 6.55; H4 -0.31 -0.90 6.61; H5 -1.87 -0.33 5.97; H6 1.56 0.75 4.37; Al(l) 0.10 -0.02 1.44; Al(l) -1.32 -2.15 2.74; Al(l) 1.56 1.85 2.94; Al(l) 1.46 -2.12 2.79; Al(l) -1.26 2.04 2.77"}, "run_times": ["a search for a fragment's layers with the learned potential PET-MAD (114 atoms): 2,377 s on 16 vCPUs (AMD EPYC).", "anneals by molecular dynamics, and relaxations with a learned potential, and not DFT (108 atoms): 143 s on one shared H100.", "relaxations with a learned potential, and not DFT, 2 runs (108 to 114 atoms): 1 to 26 s each on one shared H100.", "rev-vdW-DF2 relaxation of a slab in our DFT code, 7 runs (108 to 114 atoms): 69 to 467 s each on 16 vCPUs (AMD EPYC, Intel Xeon).", "rev-vdW-DF2 single point on a slab in our DFT code, with a search for lower electronic states, 4 runs (108 to 114 atoms): 64 to 701 s each on 16 vCPUs (AMD EPYC, Intel Xeon).", "a search for a fragment's poses with the learned potential PET-MAD (114 atoms): 273 s on 16 vCPUs (AMD EPYC).", "r²SCAN+rVV10 single point on a slab in our DFT code, with a search for lower electronic states, 2 runs (108 to 114 atoms): 146 to 181 s each on 16 vCPUs (AMD EPYC).", "optB88-vdW single point on a slab in our DFT code, with a search for lower electronic states, 2 runs (108 to 114 atoms): 72 to 74 s each on 16 vCPUs (AMD EPYC, Intel Xeon).", "RPBE single point on a slab in our DFT code, with a search for lower electronic states, 2 runs (108 to 114 atoms): 75 to 95 s each on 16 vCPUs (Intel Xeon).", "rev-vdW-DF2 force constants of an adsorbate by finite differences in our DFT code (114 atoms): 953 s on 16 vCPUs (Intel Xeon)."]}